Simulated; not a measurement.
{"series": "Core levels after a step on bare Ge(100), with buckled dimers (p(2×2)): a precursor of Si dissociates at its bond to NMe₂", "what_changes": "the rest of the precursor", "about": "These values are gathered from the members' own records, and the series may have further members that aren't given here. A pair of members is compared in the methods that have both. The methods disagree on it if two put it in opposite orders, each by more than any stated margin, and it's otherwise too close to tell if one is within that margin. Signs are counted likewise. A percentage is null where the mean size is within the margin. Agreement between methods doesn't show that they're right.", "quantities": [{"quantity": "Si 2p3/2 binding energy from the clean face's vacuum level, in eV", "methods_and_checks": ["Plane-wave PAW DFT in VASP 6.6.1, as the difference of total energies with and without a core hole, corrected on a surface for the hole's periodic images. Each functional takes the same structure, which r²SCAN+rVV10 in our DFT code relaxed, mostly from a learned potential's proposal. Each element's binding energies are tied to one measured line, so the functionals' agreement on their size shows little, and it's their changes between members that test them. The runs have a frozen core, and on our test molecules r²SCAN's 2p shifts of Al, Si, P and S were on average 6 to 7% larger than all-electron PySCF's, by up to 0.6 eV, and some metals' were off by as large a share or more. A small shift whose initial- and final-state parts nearly cancel can be off by a larger one. A member with unlike atoms of an element gives the sort that its note names. Unless the quantity names an element, that atom can be of another element from one member to the next, as the one that binds comes first. Outside metals each face has its own zero, its vacuum level, so a change of binding energy between faces includes that of their potentials, and spectra wouldn't show it as it stands. Members can differ in their site and coverage, and their own records have the known errors."], "members": [{"member": "SiH(NMe₂)₃", "note": "2p3/2 of Si in C4H13N2Si, bonded to H and 2 N, and to Ge of the surface; its sort is unchecked against measurements", "r²SCAN": 105.84, "HSE06": 105.87, "PBEsol": 105.71}, {"member": "SiMe₃(NMe₂)", "note": "2p3/2 of Si in C3H9Si, bonded to 3 C, and to Ge of the surface; its sort is unchecked against measurements", "r²SCAN": 104.73, "HSE06": 104.71, "PBEsol": 104.72}], "agreement": {"margin": 0.1, "all methods": {"on_each_member's_sign": {"agree": 2, "disagree": 0}, "on_each_pair's_order": {"agree": 1, "disagree": 0}}, "HSE06 against r²SCAN": {"on_each_member's_sign": {"agree": 2, "disagree": 0}, "on_each_pair's_order": {"agree": 1, "disagree": 0}, "mean_difference": 0.005, "mean_absolute_difference_as_percent_of_the_mean_size": 0.0, "mean_absolute_difference_in_changes_between_members_as_percent_of_their_mean_size": 4.5}, "PBEsol against r²SCAN": {"on_each_member's_sign": {"agree": 2, "disagree": 0}, "on_each_pair's_order": {"agree": 1, "disagree": 0}, "mean_difference": -0.07, "mean_absolute_difference_as_percent_of_the_mean_size": 0.1, "mean_absolute_difference_in_changes_between_members_as_percent_of_their_mean_size": 10.8}}}, {"quantity": "N 1s binding energy from the clean face's vacuum level, in eV", "methods_and_checks": ["Plane-wave PAW DFT in VASP 6.6.1, as the difference of total energies with and without a core hole, corrected on a surface for the hole's periodic images. Each functional takes the same structure, which r²SCAN+rVV10 in our DFT code relaxed, mostly from a learned potential's proposal. Each element's binding energies are tied to one measured line, so the functionals' agreement on their size shows little, and it's their changes between members that test them. The runs have a frozen core, and on our test molecules r²SCAN's 2p shifts of Al, Si, P and S were on average 6 to 7% larger than all-electron PySCF's, by up to 0.6 eV, and some metals' were off by as large a share or more. A small shift whose initial- and final-state parts nearly cancel can be off by a larger one. A member with unlike atoms of an element gives the sort that its note names. Unless the quantity names an element, that atom can be of another element from one member to the next, as the one that binds comes first. Outside metals each face has its own zero, its vacuum level, so a change of binding energy between faces includes that of their potentials, and spectra wouldn't show it as it stands. Members can differ in their site and coverage, and their own records have the known errors."], "members": [{"member": "SiH(NMe₂)₃", "note": "1s of N in C2H6N, bonded to 2 C, and to Ge of the surface; its sort is unchecked against measurements", "r²SCAN": 402.47, "HSE06": 402.44, "PBEsol": 402.6}, {"member": "SiMe₃(NMe₂)", "note": "1s of N in C2H6N, bonded to 2 C, and to Ge of the surface; its sort is unchecked against measurements", "r²SCAN": 402.49, "HSE06": 402.45, "PBEsol": 402.63}], "agreement": {"margin": 0.1, "all methods": {"on_each_member's_sign": {"agree": 2, "disagree": 0}, "on_each_pair's_order": {"agree": 0, "disagree": 0, "too_close_to_tell": 1}}, "HSE06 against r²SCAN": {"on_each_member's_sign": {"agree": 2, "disagree": 0}, "on_each_pair's_order": {"agree": 0, "disagree": 0, "too_close_to_tell": 1}, "mean_difference": -0.035, "mean_absolute_difference_as_percent_of_the_mean_size": 0.0, "mean_absolute_difference_in_changes_between_members_as_percent_of_their_mean_size": null}, "PBEsol against r²SCAN": {"on_each_member's_sign": {"agree": 2, "disagree": 0}, "on_each_pair's_order": {"agree": 0, "disagree": 0, "too_close_to_tell": 1}, "mean_difference": 0.135, "mean_absolute_difference_as_percent_of_the_mean_size": 0.0, "mean_absolute_difference_in_changes_between_members_as_percent_of_their_mean_size": null}}}, {"quantity": "C 1s binding energy from the clean face's vacuum level, in eV", "methods_and_checks": ["Plane-wave PAW DFT in VASP 6.6.1, as the difference of total energies with and without a core hole, corrected on a surface for the hole's periodic images. Each functional takes the same structure, which r²SCAN+rVV10 in our DFT code relaxed, mostly from a learned potential's proposal. Each element's binding energies are tied to one measured line, so the functionals' agreement on their size shows little, and it's their changes between members that test them. The runs have a frozen core, and on our test molecules r²SCAN's 2p shifts of Al, Si, P and S were on average 6 to 7% larger than all-electron PySCF's, by up to 0.6 eV, and some metals' were off by as large a share or more. A small shift whose initial- and final-state parts nearly cancel can be off by a larger one. A member with unlike atoms of an element gives the sort that its note names. Unless the quantity names an element, that atom can be of another element from one member to the next, as the one that binds comes first. Outside metals each face has its own zero, its vacuum level, so a change of binding energy between faces includes that of their potentials, and spectra wouldn't show it as it stands. Members can differ in their site and coverage, and their own records have the known errors."], "members": [{"member": "SiH(NMe₂)₃", "note": "1s of C in C2H6N, bonded to 3 H and N; its sort is unchecked against measurements", "r²SCAN": 290.06, "HSE06": 290.01, "PBEsol": 290.0}, {"member": "SiMe₃(NMe₂)", "note": "1s of C in C3H9Si, bonded to 3 H and Si; its sort is unchecked against measurements", "r²SCAN": 288.77, "HSE06": 288.77, "PBEsol": 288.74}], "agreement": {"margin": 0.1, "all methods": {"on_each_member's_sign": {"agree": 2, "disagree": 0}, "on_each_pair's_order": {"agree": 1, "disagree": 0}}, "HSE06 against r²SCAN": {"on_each_member's_sign": {"agree": 2, "disagree": 0}, "on_each_pair's_order": {"agree": 1, "disagree": 0}, "mean_difference": -0.025, "mean_absolute_difference_as_percent_of_the_mean_size": 0.0, "mean_absolute_difference_in_changes_between_members_as_percent_of_their_mean_size": 3.9}, "PBEsol against r²SCAN": {"on_each_member's_sign": {"agree": 2, "disagree": 0}, "on_each_pair's_order": {"agree": 1, "disagree": 0}, "mean_difference": -0.045, "mean_absolute_difference_as_percent_of_the_mean_size": 0.0, "mean_absolute_difference_in_changes_between_members_as_percent_of_their_mean_size": 2.3}}}, {"quantity": "shift from the substrate's own line, of a surface atom that the species has changed, in eV", "methods_and_checks": ["Plane-wave PAW DFT in VASP 6.6.1, as the difference of total energies with and without a core hole, corrected on a surface for the hole's periodic images. Each functional takes the same structure, which r²SCAN+rVV10 in our DFT code relaxed, mostly from a learned potential's proposal. Each element's binding energies are tied to one measured line, so the functionals' agreement on their size shows little, and it's their changes between members that test them. The runs have a frozen core, and on our test molecules r²SCAN's 2p shifts of Al, Si, P and S were on average 6 to 7% larger than all-electron PySCF's, by up to 0.6 eV, and some metals' were off by as large a share or more. A small shift whose initial- and final-state parts nearly cancel can be off by a larger one. A member with unlike atoms of an element gives the sort that its note names. Unless the quantity names an element, that atom can be of another element from one member to the next, as the one that binds comes first. Outside metals each face has its own zero, its vacuum level, so a change of binding energy between faces includes that of their potentials, and spectra wouldn't show it as it stands. Members can differ in their site and coverage, and their own records have the known errors."], "members": [{"member": "SiH(NMe₂)₃", "note": "3d5/2 of surface Ge bonded to 3 Ge, and to N of the species; the mean of 1 at -0.02 and 1 at 0.45 in r²SCAN; its sort is unchecked against measurements", "r²SCAN": 0.22, "HSE06": 0.25, "PBEsol": 0.18}, {"member": "SiMe₃(NMe₂)", "note": "3d5/2 of surface Ge bonded to 3 Ge, and to N of the species; its sort is unchecked against measurements", "r²SCAN": 0.15, "HSE06": 0.16, "PBEsol": 0.14}], "agreement": {"margin": 0.1, "all methods": {"on_each_member's_sign": {"agree": 2, "disagree": 0}, "on_each_pair's_order": {"agree": 0, "disagree": 0, "too_close_to_tell": 1}}, "HSE06 against r²SCAN": {"on_each_member's_sign": {"agree": 2, "disagree": 0}, "on_each_pair's_order": {"agree": 0, "disagree": 0, "too_close_to_tell": 1}, "mean_difference": 0.02, "mean_absolute_difference_as_percent_of_the_mean_size": 10.8, "mean_absolute_difference_in_changes_between_members_as_percent_of_their_mean_size": null}, "PBEsol against r²SCAN": {"on_each_member's_sign": {"agree": 2, "disagree": 0}, "on_each_pair's_order": {"agree": 0, "disagree": 0, "too_close_to_tell": 1}, "mean_difference": -0.025, "mean_absolute_difference_as_percent_of_the_mean_size": 13.5, "mean_absolute_difference_in_changes_between_members_as_percent_of_their_mean_size": null}}}]}